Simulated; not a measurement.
{"series": "A surface atom desorbs with its end groups (the surface: bare InAs(110); the earlier steps: 1 × X₂ on one In; what leaves with it: X; the atom: In)", "what_changes": "the halogen X", "about": "These values are gathered from the members' own records, and the series may have further members that aren't given here. A pair of members is compared in the methods that have both. The methods disagree on it if two put it in opposite orders, each by more than any stated margin, and it's otherwise too close to tell if one is within that margin. Signs are counted likewise. A percentage is null where the mean size is within the margin. Agreement between methods doesn't show that they're right.", "quantities": [{"quantity": "the largest rise on the whole way from the reactants to the products, any desorption included, in eV", "methods_and_checks": ["Plane-wave PAW DFT on slabs in the DFT code, with no zero-point terms. A learned potential proposed the structures, r²SCAN+rVV10 converged them, and any other method is a single point on those. This sort of step hasn't been checked against measurements. Where 17 saddles from the same search were set against experiments, mostly for small molecules on silicon and metals, r²SCAN+rVV10's energy from the gas was off by 0.38 eV on average (70% of their mean size), and too low in 16. RPBE has no dispersion term, so can put a state that dispersion binds, as it does a large adsorbed molecule, far too high. The methods' agreement is therefore also counted without it."], "members": [{"member": "F", "note": "Its own record lists a doubt. Its path starts after some of the surface's atoms have changed their bonds, whose barrier wasn't calculated.", "r²SCAN+rVV10": 2.42, "HSE06-D3(BJ)": 2.6, "rev-vdW-DF2": 1.65, "RPBE": 1.47}, {"member": "Cl", "note": "Its own record lists a doubt.", "r²SCAN+rVV10": 2.52, "HSE06-D3(BJ)": 2.78, "rev-vdW-DF2": 1.78, "RPBE": 1.92}, {"member": "Br", "note": "Its own record lists a doubt.", "r²SCAN+rVV10": 2.54, "HSE06-D3(BJ)": 2.84, "rev-vdW-DF2": 1.8, "RPBE": 1.91}], "agreement": {"margin": 0.03, "all methods but RPBE": {"on_each_member's_sign": {"agree": 3, "disagree": 0}, "on_each_pair's_order": {"agree": 2, "disagree": 0, "too_close_to_tell": 1}}, "all methods": {"on_each_member's_sign": {"agree": 3, "disagree": 0}, "on_each_pair's_order": {"agree": 2, "disagree": 0, "too_close_to_tell": 1}}, "HSE06-D3(BJ) against r²SCAN+rVV10": {"on_each_member's_sign": {"agree": 3, "disagree": 0}, "on_each_pair's_order": {"agree": 2, "disagree": 0, "too_close_to_tell": 1}, "mean_difference": 0.247, "mean_absolute_difference_as_percent_of_the_mean_size": 9.9, "mean_absolute_difference_in_changes_between_members_as_percent_of_their_mean_size": 100.0}, "rev-vdW-DF2 against r²SCAN+rVV10": {"on_each_member's_sign": {"agree": 3, "disagree": 0}, "on_each_pair's_order": {"agree": 2, "disagree": 0, "too_close_to_tell": 1}, "mean_difference": -0.75, "mean_absolute_difference_as_percent_of_the_mean_size": 30.1, "mean_absolute_difference_in_changes_between_members_as_percent_of_their_mean_size": 25.0}, "RPBE against r²SCAN+rVV10": {"on_each_member's_sign": {"agree": 3, "disagree": 0}, "on_each_pair's_order": {"agree": 2, "disagree": 0, "too_close_to_tell": 1}, "mean_difference": -0.727, "mean_absolute_difference_as_percent_of_the_mean_size": 29.1, "mean_absolute_difference_in_changes_between_members_as_percent_of_their_mean_size": 291.7}}}, {"quantity": "the reaction energy, in eV", "methods_and_checks": ["Plane-wave PAW DFT on slabs in the DFT code, with no zero-point terms. A learned potential proposed the structures, r²SCAN+rVV10 converged them, and any other method is a single point on those. This sort of step hasn't been checked against measurements. Where 17 saddles from the same search were set against experiments, mostly for small molecules on silicon and metals, r²SCAN+rVV10's energy from the gas was off by 0.38 eV on average (70% of their mean size), and too low in 16. RPBE has no dispersion term, so can put a state that dispersion binds, as it does a large adsorbed molecule, far too high. The methods' agreement is therefore also counted without it."], "members": [{"member": "F", "note": "Its own record lists a doubt. Its path starts after some of the surface's atoms have changed their bonds, whose barrier wasn't calculated.", "r²SCAN+rVV10": 2.42, "HSE06-D3(BJ)": 2.6, "rev-vdW-DF2": 1.65, "RPBE": 1.15}, {"member": "Cl", "note": "Its own record lists a doubt.", "r²SCAN+rVV10": 2.52, "HSE06-D3(BJ)": 2.78, "rev-vdW-DF2": 1.78, "RPBE": 1.16}, {"member": "Br", "note": "Its own record lists a doubt.", "r²SCAN+rVV10": 2.54, "HSE06-D3(BJ)": 2.84, "rev-vdW-DF2": 1.8, "RPBE": 1.14}], "agreement": {"margin": 0.03, "all methods but RPBE": {"on_each_member's_sign": {"agree": 3, "disagree": 0}, "on_each_pair's_order": {"agree": 2, "disagree": 0, "too_close_to_tell": 1}}, "all methods": {"on_each_member's_sign": {"agree": 3, "disagree": 0}, "on_each_pair's_order": {"agree": 0, "disagree": 0, "too_close_to_tell": 3}}, "HSE06-D3(BJ) against r²SCAN+rVV10": {"on_each_member's_sign": {"agree": 3, "disagree": 0}, "on_each_pair's_order": {"agree": 2, "disagree": 0, "too_close_to_tell": 1}, "mean_difference": 0.247, "mean_absolute_difference_as_percent_of_the_mean_size": 9.9, "mean_absolute_difference_in_changes_between_members_as_percent_of_their_mean_size": 100.0}, "rev-vdW-DF2 against r²SCAN+rVV10": {"on_each_member's_sign": {"agree": 3, "disagree": 0}, "on_each_pair's_order": {"agree": 2, "disagree": 0, "too_close_to_tell": 1}, "mean_difference": -0.75, "mean_absolute_difference_as_percent_of_the_mean_size": 30.1, "mean_absolute_difference_in_changes_between_members_as_percent_of_their_mean_size": 25.0}, "RPBE against r²SCAN+rVV10": {"on_each_member's_sign": {"agree": 3, "disagree": 0}, "on_each_pair's_order": {"agree": 0, "disagree": 0, "too_close_to_tell": 3}, "mean_difference": -1.34, "mean_absolute_difference_as_percent_of_the_mean_size": 53.9, "mean_absolute_difference_in_changes_between_members_as_percent_of_their_mean_size": 108.3}}}]}